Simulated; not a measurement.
{"formula": "BeCdSn2P4", "space_group": "I-4", "property": "quasiparticle band gap", "method": {"name": "G₀W₀ from r²SCAN, without phonons or spin–orbit coupling, but for the values that name the coupling", "program": "dft", "known_error": "In our tests on 16 semiconductors with heavy atoms, none an oxide, G₀W₀ from r²SCAN missed the measured band gap by 0.2 eV on average without spin–orbit coupling, and by 0.13 with it."}, "notes": ["For the gap with spin–orbit coupling, each band edge is moved as the coupling moves it in r²SCAN.", "The DFT code gives the quasiparticle levels, and our own scripts extrapolate them in plane waves and k-points and interpolate them onto a denser mesh of k-points.", "Coordinates of k are in the reciprocal axes of the conventional cell."], "structure": {"cell": {"a": 5.638, "c": 11.347}, "sites": [["Be", "2a", 0, 0, 0], ["Cd", "2c", 0, 0.5, 0.25], ["Sn", "2b", 0, 0, 0.5], ["Sn", "2d", 0, 0.5, 0.75], ["P", "8g", 0.2232, 0.2279, 0.8858]], "relaxed_in": "r²SCAN", "starting_structure": "a calculated one from the Open Quantum Materials Database"}, "values": {"band_gap_eV": 1.65, "gap_type": "direct", "valence_top_at": "Γ", "conduction_bottom_at": "Γ", "least_direct_gap_eV": 1.65, "numerical_error_eV": 0.06, "quasiparticle_weight_at_valence_top": 0.77, "quasiparticle_weight_at_conduction_bottom": 0.78, "gap_between_the_same_states_in_r²SCAN_eV": 1.18, "gap_between_the_same_states_with_bare_exchange_eV": 6.4, "band_gap_with_spin_orbit_eV": 1.62, "least_direct_gap_with_spin_orbit_eV": 1.62}, "ground_state": {"method": "r²SCAN", "program": "dft", "energy_above_hull_meV_per_atom": 28, "band_gap_eV": 1.17, "band_gap_with_spin_orbit_eV": 1.14, "magnetic_order": "none"}, "notes_on_the_results": {"notes": ["In r²SCAN the conduction-band bottom lies elsewhere, at the zone-boundary point k = (0.5, 0.5, 0). G₀W₀ puts the band there 0.07 eV above its own bottom.", "On 75 k-points, with the screening and the empty bands cut off at 100 eV, G₀W₀'s gap is an unconverged 1.61 eV. Extrapolating the mesh, from 32 and 75 points, changes that by +0.02 eV. Extrapolating the basis, by runs with harder PAW files and cutoffs of up to 260 eV on a coarser mesh, and by a remainder that is fitted to higher cutoffs in small cells, changes it by +0.01 eV. The numerical error is about ±0.06 eV, mostly from the basis."]}, "run_times": {"this_property": ["G₀W₀@r²SCAN quasiparticle energies with their ground state, 5 runs (8 atoms): from 9 s (4 k-points, 445 bands, 100 eV screening cutoff) to 46 s (4 k-points, 1,761 bands, 260 eV screening cutoff) on 4 vCPUs (AMD EPYC), summing to 1.8 min.", "G₀W₀@r²SCAN quasiparticle energies with their ground state (8 atoms, 75 k-points, 445 bands, 100 eV screening cutoff): 22 s on 16 vCPUs (AMD EPYC).", "r²SCAN single point with band energies (8 atoms, 4×4×4 k-mesh, bands at 17 k-points): 6 s on 4 vCPUs (Intel Xeon 6975P-C).", "r²SCAN+SOC single point with band energies (8 atoms, 4×4×4 k-mesh, with a search for the band edges over many further k-points): 43 s on 4 vCPUs (Intel Xeon Platinum 8488C).", "Together these used 16 vCPU-minutes."]}}